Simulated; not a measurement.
{"film": "amorphous In–Ga–Sn–Zn oxide (In:Ga:Sn:Zn = 2:1:1:2)", "defect": "one added H", "series": "Added H atoms in amorphous In–Ga–Sn–Zn oxide (In:Ga:Sn:Zn = 2:1:1:2), from site to site", "method": "Plane-wave PAW DFT in our DFT code, at the one k-point (¼, ¼, ¼) and at the film's own fixed lattice. r²SCAN found the structures, with the middle of a smooth cutoff at 330 eV in the searches and then at 540 eV. HSE06, DD-PBE0 and HISS are single points at those structures, at 510 eV. DD-PBE0 has 1/ε∞ = 0.259 of exact exchange, by the film's calculated ε∞, and HISS is a double range-separated hybrid. An even number of electrons was relaxed without spin, and then tested for a lower magnetic state in r²SCAN, but in the hybrids only at saddles with a narrow gap. \"HSE06, relaxed\" is no single point, but has each structure converged again in HSE06. At each charge DFT relaxed starting structures about the site, and for a full shell that stayed there a learned potential proposed more. The lowest form at the site was taken, which needn't be the lowest in the cell. Where hops were searched, it then settled, step by step, into any lower minimum that it reaches with its electrons kept, either over less than 0.2 eV or, if that minimum is no hop away, by a way no higher than its lowest hop. Values are for the settled form unless they say otherwise. H was searched throughout one sphere, of radius 3.5 Å about an O, so its forms lie at different places. At +1 it's a hydroxyl. At −1 it was searched as H⁻ on metal, and separately as a hydroxyl beside two electrons that metals trap within 4.2 Å of the H, and a level takes the lower of those in each method unless it says otherwise. That second search mostly began by drawing two metals together as the O between them made way, or by making room for a lone pair on any Sn, Sb or Ge. It had no learned potential, hops or settling, so how fast its form arises is unknown, and charge 0 wasn't started from it. A formation energy has the Fermi level at the conduction edge, counts O from ½O₂ and H from ½H₂ at rest, and has Kumagai and Oba's correction for a charge's images. A level (q/q′) is the Fermi level at which those charges tie. Levels are counted from the same method's conduction edge in the perfect cell, with its atoms at rest, so a negative one is in the gap and a positive one in the band. That edge is at Γ, from a 2×2×2 mesh. Electrons that spread over more than a quarter of the atoms are the band's, and give no value. Atoms' shares and charges, lengths and harmonic wavenumbers are r²SCAN's. A free energy adds the ideal gas and three modes for each atom that comes or goes, and no other change in the film's vibrations or edges. To see whether the glass itself had relaxed, each full shell's form was undone, with any missing O put back in the best of up to 25 holes. A form one hop away wasn't, and may include such a gain. It's the end of one of the lowest few hops, and others may end lower. A metal counts as bonded to O and to H within 2.65 and 2.45 Å for In, 2.35 and 2.2 Å for Ga, 2.6 and 2.35 Å for Sn and 2.5 and 2.25 Å for Zn. A bond to O is broken or made if it passes that by 0.15 Å on both sides. Coordinates are in Å from the O, the vacant site, the H or the middle of two H.", "film's_making": "The film is modelled by 6 cubic and periodic cells of 145 atoms, with no surface and no hydrogen of their own. They're fully oxidised (In at +3, Ga at +3, Sn at +4, Zn at +2), so no cation dopes them, and they have no carriers. A learned potential cooled each from a melt, at 30 K/ps from 1,900 to 700 K, at no pressure. Its cations began mixed at random, and cells so small can't show whether they would separate. 1 more of this film's cells was dropped for beginning to crystallise. r²SCAN relaxed the cells to zero pressure, though a cube keeps a shear stress, mostly of 1 to 2 GPa, and aged them: it put a vacancy (neutral, and +2) or a proton at each O, or a hydride beside each metal atom, relaxed, undid that and relaxed again, and kept forms that were over 0.04 eV lower with no O–O or metal–metal bond. A wider search can still find lower ones. A sputtered or ALD film isn't made so, and its structure may differ.", "known_errors": "A random sample of defects was repeated, across some tens of amorphous oxides of In or Sn with various other cations. At the same structures, 34 r²SCAN levels differed in VASP by 0.03 eV, and 70 formation energies by 0.05 (root mean squares; 2 and 4% of the gap). From each method's conduction edge, 136 levels lay on average 0.53 eV higher in r²SCAN than in the RPA with G₀W₀'s edge, and 0.38 higher in HSE06 (20 and 14% of G₀W₀'s gap). DD-PBE0's and HISS's differed from the RPA's by 2 and 4% of it (root mean squares), though their gaps are 19 and 23% wider. None of those was a one-electron level, or that of a hydroxyl's own search. At 16 sites in ten oxides with other cations than In, Ga and Zn, about 50% more starts were added to r²SCAN's search for a hydroxyl at −1. Fourteen kept their energy within 0.05 eV. One came out 0.09 eV higher, and one 0.74 lower, which lowers its level by about a third of r²SCAN's gap. The following tests are of the same methods in amorphous In–Ga–Zn oxides. At 34 sites r²SCAN's search was repeated with twice the effort and another seed. Of their 60 forms, 49 kept their energy within 0.05 eV. Seven came out lower, by up to 0.4 eV (about 30% of r²SCAN's gap), and four higher, by up to 0.75. Forms in five compositions were relaxed again in cells eight times as large, in r²SCAN at the lower cutoff and with no new search. Some bare vacancies then gave their electrons to the band, and fell by 0.4 to 1.5 eV (30% of r²SCAN's gap or more), so the small cell can hold forms that a film wouldn't. They were all three neutral ones whose filled level lay within 0.3 eV of the conduction edge, three of 13 from there to 0.7, and seven of nine at +1 within 0.6, but none of 13 deeper forms. With electrons kept at the defect, 39 levels moved by 0.05 eV (root mean square; 4% of that gap), and 81 formation energies by 0.06, but 20 others, in which more than five atoms move over 0.5 Å, by 0.18 (15%). Those tests were made before the hydroxyl was searched at −1. With about twice the starts its energy stayed within 0.05 eV at 17 of 24 sites, fell at six, by up to 0.3 eV (about 25% of r²SCAN's gap), and rose at one, by 0.4. A site then also starts from the whole cell's other minima, which lowered about one in eight, by a median of 0.3 eV and up to 1.2. Others may be missed by as much. In cells eight times as large, 20 forms with two electrons trapped beside one H were relaxed again too. Five of the nine whose filled level lay over r²SCAN's conduction edge or within 0.3 eV of it gave them to the band, but none of 11 deeper ones. With their electrons kept, their levels moved by 0.05 eV (root mean square; 3% of r²SCAN's gap). With the hydroxyl, 13 r²SCAN levels differed in VASP by 0.02 eV (2% of the gap), and 11 lay on average 0.57 eV over the RPA's, HSE06's 0.36 over, DD-PBE0's 0.04 under and HISS's 0.06 over (19, 12, 1 and 2% of G₀W₀'s gap). The correction for images puts its whole charge at the H, which by a model of two point charges lowers its level by about 0.02 eV.", "lab_check": "Nothing that this method gives for defects in this film has been checked against measurements. Against six measured amorphous oxides with Sn or Mg, HSE06's gaps were on average 31% too narrow, and HISS's and DD-PBE0's 12 and 15% off (root mean squares). What follows is of the same method in oxides of In, Ga and Zn alone. We found no measured thermodynamic level or formation energy of this defect in an amorphous film, so those and their trends with composition are unchecked. r²SCAN and HSE06 make H a shallow donor in crystalline ZnO, In₂O₃ and β-Ga₂O₃, as H or muonium is observed to be, while DD-PBE0 and HISS put its (+1/−1) level 0.3 eV under β-Ga₂O₃'s conduction edge. In dense amorphous InGaZnO₄ each method makes the lowest H⁺ stabler than the lowest H⁻ up to the conduction edge, in all eight cells, and in HSE06 no neutral atom was stable at any of 58 sites, as measured carriers and muons imply. A hydroxyl beside two trapped electrons, which was searched after that check, is stabler than the cell's lowest H⁺ at the edge in one of them in DD-PBE0 and HISS, and in none in r²SCAN or HSE06. With no bar set, H⁻'s filled level there (at the 50 or so sites where it stood out from the valence band) was on average 27% shallower in HSE06 than a measured state that grows with H but may be OH's, and 3 to 6% deeper in HISS and DD-PBE0. Five of hydrogen's harmonic wavenumbers in crystalline ZnO and In₂O₃ were 5.3% from measured ones in r²SCAN (root mean square, with the stretches' anharmonicity taken out), which just misses our bar of 5%. HSE06's gap of amorphous InGaZnO₄ is 21% under measured ones, and DD-PBE0's and HISS's are 8 to 9% over.", "cell": {"atoms": "In20 Ga10 Sn10 Zn20 O85", "side_Å": 12.07, "film's_density_g/cm³": 6.36}, "site": "cell 1, site 135, an O that was chosen at random, apart from its cell's others", "cell's_gap_eV": {"r²SCAN": 1.35, "HSE06": 2.42, "DD-PBE0": 3.2, "HISS": 3.37, "HSE06, relaxed": 2.49}, "calculated_static_permittivity_in_the_correction": 14.9, "charges": [{"charge": "+1", "starting_structures": "57, of which 12 went to another place or bonding", "hydrogen_is": "a hydroxyl", "hydrogen": [{"nearest_O_Å": 0.972, "next_O_Å": 2.29, "between_those_O_Å": 2.74, "nearest_O's_metals": "Zn at 2.03 Å (4 O), Zn at 2.08 Å (4 O), Sn at 2.23 Å (6 O)", "Bader_charge_e": 0.59}], "from_the_chosen_site_Å": 3.51, "film's_change": {"furthest_move": "O by 0.76 Å", "move_over_0.5_Å": "2 O", "bonds_broken": "1 Zn–O", "bonds_made": "2 In–O and 1 Ga–O"}, "atoms_within_3.5_Å_xyz": "H 0.00 0.00 0.00; O -0.82 -0.14 0.50; O 0.03 2.20 -0.64; Zn -1.77 1.50 -0.36; O 2.33 0.70 -0.13; Zn -1.50 -1.94 -0.16; Zn 2.33 -0.81 1.12; Sn -0.54 0.29 2.67; Sn 1.42 2.24 0.90; O 1.46 0.43 2.37; O 1.28 -2.46 0.87; O 0.25 0.42 -2.88; O -0.60 -2.40 -1.80; O -0.27 2.29 2.12; In 2.27 0.53 -2.25; O -2.45 0.74 -2.05; O -1.08 -1.79 2.68", "H's_wavenumbers_cm⁻¹": [3627, 943, 758], "formation_energy_eV": {"r²SCAN": -0.68, "HSE06": -0.52, "DD-PBE0": -0.18, "HISS": -0.13, "HSE06, relaxed": -0.5}, "of_which_the_images'_correction_in_r²SCAN_eV": 0.1, "a_lower_form_one_hop_away": {"hop": "the proton moves to another O", "barrier_in_r²SCAN_eV": 0.84, "formation_energy_eV": {"r²SCAN": -1.02, "HSE06": -0.85, "DD-PBE0": -0.52, "HISS": -0.49, "HSE06, relaxed": -0.81}}, "to_add_for_a_free_energy_eV": {"for its H, against 0.05 bar of H₂": {"100 °C": 0.45}}}, {"charge": "0", "searched_without": "any start from the hydroxyl beside trapped electrons, which with one electron may be a form too, and the lowest", "starting_structures": "2, of which 2 gave electrons to the conduction band", "no_form": "r²SCAN found none here, and the hybrids weren't tried."}, {"charge": "−1", "searched_as": "H⁻ on metal", "starting_structures": "41, of which 7 went to another place or bonding and 17 gave electrons to the conduction band", "hydrogen_is": "H on metal", "hydrogen": [{"nearest_O_Å": 2.376, "its_metals": "Zn at 1.58 Å (4 O), In at 1.93 Å (6 O), In at 2.37 Å (5 O)", "Bader_charge_e": -0.47}], "from_the_chosen_site_Å": 2.96, "film's_change": {"furthest_move": "O by 0.99 Å", "move_over_0.5_Å": "1 O", "bonds_broken": "1 Zn–O", "bonds_made": "1 In–O"}, "atoms_within_3.5_Å_xyz": "H 0.00 0.00 0.00; Zn -1.13 -0.99 -0.48; In 0.30 1.38 1.31; In 2.11 -0.75 -0.78; O 2.03 1.23 -0.09; O -0.72 2.27 -0.54; O 0.30 -0.63 2.35; O 0.55 -2.02 -1.30; O -1.48 -0.49 -2.34; O -1.86 1.30 1.89; O -1.49 -2.45 0.75; Ga -0.03 -2.40 1.99; Sn -1.03 1.71 -2.54; O 2.79 -1.46 1.13; O 1.00 1.81 -2.82", "H's_wavenumbers_cm⁻¹": [1915, 833, 667], "highest_filled_Kohn–Sham_level_with_over_8%_on_H,_where_near_or_over_the_valence_edge_eV": {"r²SCAN": -1.02, "HSE06": -1.92, "DD-PBE0": -2.69, "HISS": -2.79, "HSE06, relaxed": -1.95}, "formation_energy_eV": {"r²SCAN": 1.74, "HSE06": 1.66, "DD-PBE0": 1.31, "HISS": 1.25, "HSE06, relaxed": 1.62}, "of_which_the_images'_correction_in_r²SCAN_eV": 0.08, "to_add_for_a_free_energy_eV": {"for its H, against 0.05 bar of H₂": {"100 °C": 0.33, "250 °C": 0.45}}}, {"charge": "−1", "searched_as": "a hydroxyl beside two trapped electrons", "starting_structures": "118, of which 95 gave electrons to the conduction band, 6 went to another place or bonding and 5 trapped their charge elsewhere in the film. The structure given was relaxed from a minimum of another search in this cell", "hydrogen_is": "a hydroxyl", "hydrogen": [{"nearest_O_Å": 0.987, "next_O_Å": 1.71, "between_those_O_Å": 2.69, "nearest_O's_metals": "Zn at 2.09 Å (5 O), In at 2.12 Å (5 O), Sn at 2.44 Å (5 O)", "Bader_charge_e": 0.59}], "trapped_electrons": {"of_the_highest_filled_level": "Sn with 5 O has 24% (and gains 0.96 e), In with 5 O has 7% (and gains 0.18 e)", "closest_of_those_metals": "Sn–In at 3.12 Å, against 3.35 in the perfect film"}, "from_the_chosen_site_Å": 3.42, "film's_change": {"furthest_move": "O by 2.25 Å", "move_over_0.5_Å": "1 O", "bonds_broken": "1 Sn–O and 1 Zn–O", "bonds_made": "1 Ga–O"}, "atoms_within_3.5_Å_xyz": "H 0.00 0.00 0.00; O -0.11 0.83 -0.52; O 0.15 -1.29 1.11; In 1.88 1.51 -0.24; Zn -2.00 1.50 0.07; Ga -0.86 -0.30 2.35; O -2.33 -0.18 1.07; O 2.42 -0.46 -0.83; Sn -1.22 -0.32 -2.37; In -1.57 -2.23 0.08; O 2.15 0.64 1.67; Sn 2.26 -1.37 1.03; O -0.51 1.50 2.63; O -2.31 1.53 -1.90; O 0.67 -1.87 -2.83", "H's_wavenumbers_cm⁻¹": [3245, 1207, 960], "trapped_electrons'_Kohn–Sham_level_eV": {"r²SCAN": -0.72, "HSE06": -1.37, "DD-PBE0": -2.1, "HISS": -2.0, "HSE06, relaxed": -1.45}, "formation_energy_eV": {"r²SCAN": 1.28, "HSE06": 1.0, "DD-PBE0": 0.65, "HISS": 0.63, "HSE06, relaxed": 0.96}, "of_which_the_images'_correction_in_r²SCAN_eV": 0.04, "to_add_for_a_free_energy_eV": {"for its H, against 0.05 bar of H₂": {"100 °C": 0.45}}, "relaxed_at_+1,_in_r²SCAN_at_the_lower_cutoff": {"over_the_form_given_at_+1_eV": 2.06, "film's_furthest_atom_from_its_first_place_Å": 2.31}}], "level_(+1/−1)_from_the_conduction_edge_eV": {"r²SCAN": 0.98, "HSE06": 0.76, "DD-PBE0": 0.42, "HISS": 0.38, "HSE06, relaxed": 0.73}, "that_level_with_each_form_at_−1_eV": {"searched as H⁻ on metal": {"r²SCAN": 1.21, "HSE06": 1.09, "DD-PBE0": 0.75, "HISS": 0.69, "HSE06, relaxed": 1.06}, "searched as a hydroxyl beside two trapped electrons": {"r²SCAN": 0.98, "HSE06": 0.76, "DD-PBE0": 0.42, "HISS": 0.38, "HSE06, relaxed": 0.73}}, "that_level_with_the_lower_forms_one_hop_away_eV": {"r²SCAN": 1.15, "HSE06": 0.92, "DD-PBE0": 0.58, "HISS": 0.56, "HSE06, relaxed": 0.88}, "stable_charge_at_the_conduction_edge,_before_any_hop": {"r²SCAN": "+1", "HSE06": "+1", "DD-PBE0": "+1", "HISS": "+1", "HSE06, relaxed": "+1"}, "those_methods_agree_on_it": true, "notes": ["At charge +1, it settled outside the places or the bonding that were searched, and the values are for where it went.", "In the second form at −1, the film doesn't go back once the defect is undone, but in r²SCAN stays 1.80 eV over where it began."], "note_on_the_runs": "A run of rough relaxations has up to four, with the time of all and the steps of the longest.", "run_times": ["rough r²SCAN relaxations of a search, in our DFT code, 65 runs (145 to 146 atoms): 44 to 1,718 s each on 4 vCPUs (AMD EPYC, Intel Xeon).", "relaxations with a learned potential, and not DFT, 2 runs (146 atoms): 6 to 7 s each on one shared H100.", "r²SCAN relaxation and single point, in our DFT code, 6 runs (145 to 146 atoms): 128 to 184 s each on 8 vCPUs (AMD EPYC).", "single points in HSE06, DD-PBE0, HISS, with the search for lower states, in our DFT code, 4 runs (145 to 146 atoms): 35 to 50 s each on one H100.", "HSE06 relaxation and single point, in our DFT code, 4 runs (145 to 146 atoms): 21 to 34 s each on one H100.", "r²SCAN force constants by finite differences, in our DFT code, 3 runs (146 atoms): 153 to 317 s each on 8 vCPUs (AMD EPYC).", "the molecule H₂ in each method, in our DFT code (2 atoms): 61 s on one H200.", "single points in r²SCAN, HSE06, DD-PBE0, HISS, with the search for lower states, in our DFT code (145 atoms): 96 s on one H100.", "single points in HSE06, with the search for lower states, in our DFT code (145 atoms): 31 s on one H100."]}